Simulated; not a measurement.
{"formula": "KFeO2", "space_group": "Pbca", "property": "relaxed structure and ground state", "method": {"name": "optB88-vdW", "program": "VASP 6.6.1", "in_general": "The crystal is relaxed with density functional theory in VASP, a plane-wave PAW code, using optB88-vdW, a nonlocal van der Waals functional, with spin. DFT starts from a learned potential's guess (PET-MAD or PET-OMat) where that lies near the starting structure, and from the starting structure too where the guess goes far. A few collinear magnetic orders are tried wherever a moment survives, and the relaxation keeps the starting symmetry unless such an order lowers it. All this is at 0 K, for perfectly ordered crystals, without zero-point energy, spin–orbit coupling or a Hubbard U. VASP gives the energies, forces and stresses, and our own optimiser moves the atoms and the cell, with the stress corrected for the finite cutoff.", "caveats": ["This functional's exchange is a GGA's, which makes a magnetic insulator's gap far too narrow, or closes it. In our test rev-vdW-DF2 gave NiCl₂ 1.0 eV, where HSE06 gave 4.2."]}, "notes": ["This functional's exchange is a GGA's, which makes a magnetic insulator's gap far too narrow, or closes it. In our test rev-vdW-DF2 gave NiCl₂ 1.0 eV, where HSE06 gave 4.2."], "values": {"volume_Å3_per_atom": 15.35, "density_g_per_cm3": 3.43, "formation_energy_eV_per_atom": -1.757, "band_gap_eV": 1.65, "least_direct_gap_eV": 1.65, "magnetic_order": "antiferromagnetic", "net_spin_moment_μB_per_formula_unit": 0.0, "largest_atomic_spin_moment_μB": 3.17}, "structure": {"cell": {"a": 5.543, "b": 11.14, "c": 15.912}, "sites": [["K", "8c", 0.1987, 0.2341, 0.1832], ["K", "8c", 0.2425, 0.0169, 0.561], ["Fe", "8c", 0.2156, 0.2361, 0.4349], ["Fe", "8c", 0.2636, 0.5089, 0.8105], ["O", "8c", 0.058, 0.5223, 0.2142], ["O", "8c", 0.0764, 0.6987, 0.0144], ["O", "8c", 0.1481, 0.5923, 0.3982], ["O", "8c", 0.1745, 0.1666, 0.8417]], "relaxed_in": "optB88-vdW", "starting_structure": "a measured one from the Crystallography Open Database", "before_relaxation": {"space_group": "Pbca", "cell": {"a": 5.577, "b": 11.227, "c": 15.89}, "sites": [["K", "8c", 0.184, 0.238, 0.18], ["K", "8c", 0.242, 0.008, 0.572], ["Fe", "8c", 0.215, 0.237, 0.435], ["Fe", "8c", 0.243, 0.506, 0.817], ["O", "8c", 0.068, 0.519, 0.216], ["O", "8c", 0.091, 0.711, 0.017], ["O", "8c", 0.157, 0.584, 0.404], ["O", "8c", 0.218, 0.169, 0.839]]}}, "measured": ["Measured at an unlisted temperature: a = 5.577 Å, b = 11.227 Å and c = 15.890 Å (Tomkowicz and Szytuła, Journal of Physics and Chemistry of Solids 38, 1117, 1977; COD 1530885). The relaxed volume is 1.2% smaller. In the measured cell, the relaxed fractional coordinates put every atom within 0.25 Å of its measured place. One K atom's 2 nearest K in the measured crystal lie at a mean of 3.31 Å, and in the relaxed one the same atoms lie at a mean of 3.41 Å. Either the calculation or the measurement may be at fault, since published coordinates are often much less sure than the cell."], "notes_on_the_results": {"notes": ["Relaxed KFeO₂: space group Pbca, 64 atoms in the primitive cell, 15.35 Å³ per atom, 3.43 g/cm³", "Neighbours: K1 has 8 O at 2.76 to 3.34 Å and 1 Fe at 3.27 Å [1 more O at 3.57 Å]. K2 has 6 O (5 at 2.64 to 2.94 and 1 at 3.30 Å) and 1 Fe at 3.16 Å [1 more O at 3.41 Å]. Fe1 and Fe2 have 4 O at 1.85 to 1.87 Å [FeO₄ tetrahedron, angles 107 to 114°]. O1 has 2 Fe at 1.86 Å (131° apart) and 4 K (2 at 2.68 to 2.76 and 2 at 3.20 to 3.34 Å). O2 and O3 have 2 Fe at 1.86 to 1.87 Å (130 to 138° apart) and 3 K at 2.64 to 2.99 Å. O4 has 2 Fe at 1.85 and 1.86 Å (138° apart) and 4 K at 2.76 to 3.30 Å. The shortest K–K distance is 3.34 Å and Fe–Fe 3.37 Å.", "DFT ends in this structure both from the starting structure and from a learned potential's guess.", "Formation energy: −1.757 eV per atom, from bcc K (space group Im-3m), ferromagnetic bcc Fe (space group Im-3m) and O₂ molecules.", "Magnetism: antiferromagnetic, with no net moment. Spins are opposed in all of the Fe2–Fe2 pairs at 3.37 Å and in all of the Fe1–Fe2 pairs at 3.38 Å. The spins form alternating (120) layers, 2.0 Å apart. The moments within atomic spheres, whose radii are about 0.4 of each atom's shortest bond and so grow with it, are Fe1 ±3.17, Fe2 ±3.17 μB. A doubled cell would be over our limit of 80 atoms, so spins that are one cell apart were parallel in every start.", "This is the lowest state found from eight collinear starts. On the structure relaxed from parallel spins, rougher runs with fewer k-points give the states these energies in meV per Fe, by the share of pairs that are opposed: this order (all of Fe2–Fe2 at 3.41 Å, all of Fe1–Fe2 at 3.41 Å, all at 3.48 Å and all of Fe1–Fe1 at 3.51 Å), −586; all of Fe2–Fe2 at 3.41 Å, none of Fe1–Fe2 at 3.41 Å, all at 3.48 Å and all of Fe1–Fe1 at 3.51 Å, −462; all of Fe2–Fe2 at 3.41 Å, all of Fe1–Fe2 at 3.41 Å, none at 3.48 Å and all of Fe1–Fe1 at 3.51 Å, −460; parallel, 0. With each relaxed and with the full k-points, this state lies 649 meV per Fe below parallel spins. The list leaves out further states, from −452 up.", "Band gap (optB88-vdW): 1.65 eV, direct, at the zone-boundary point k = (0.5, 0, 0). The conduction bands are as low at a point near k = (0.35, 0.5, 0.36), to within 0.01 eV. Here k is in the reciprocal axes of the conventional cell."]}, "run_times": {"this_calculation": ["The learned potential PET-OMat, first guess at the structure, which DFT may not use (64 atoms): 15 s on 4 vCPUs (AMD EPYC).", "VASP, optB88-vdW single point, 14 runs (64 atoms): from 9.5 min (8 k-points, light settings) to 62 min (32 k-points, spin-polarised) on 32 vCPUs, summing to 6.3 h.", "The learned potential PET-OMat, finite-difference Hessian to precondition DFT's relaxation, 3 runs (64 atoms): 13 to 18 s each on 4 vCPUs, summing to 45 s.", "VASP, optB88-vdW relaxation, 3 runs (64 atoms, spin-polarised): from 69 min (6 k-points, 5 steps) to 6.1 h (8 k-points, 16 steps) on 32 vCPUs (AMD EPYC), summing to 9.9 h.", "VASP, optB88-vdW single point with band energies (64 atoms, 30 k-points, bands at 86 k-points, spin-polarised): 8.1 h on 32 vCPUs (AMD EPYC).", "Together these used 777 vCPU-hours."]}}